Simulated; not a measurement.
{"material": "amorphous Ta₀.₉Sr₀.₁O₁.₇₁N₀.₄₃ on InP", "family": "amorphous insulators on silicon, germanium and other cubic channels", "design": {"channel": "InP", "host": "Ta", "guest": "Sr", "share": 0.1, "nitrogen": 0.2}, "what": "one cell of amorphous Ta₀.₉Sr₀.₁O₁.₇₁N₀.₄₃", "formula": "Sr3Ta27N13O51", "method": "Quenched from the melt with the learned potential PET-MAD, which also gave the vibrations, and relaxed with its cell in r²SCAN (our DFT code). The gap with vibrations is from one snapshot, so its difference from the gap at rest is noisy. A gap is at Γ. It passes over one filled level for every 20 anions, and up to as many empty ones that are spread over fewer than ten atoms. The optical permittivity is from r²SCAN in VASP.", "check_against_measurements": {"summary": "This method failed its check, against internal photoemission from one group on 12 channels and photoemission from seven groups on silicon. Between channels, a change in the insulator's conduction edge over the channel's valence edge was 0.68 eV off (root mean square), where 0.5 was allowed and predicting no change gives 0.70. A change of insulator was 0.69 eV off for electrons, against 0.64, and 0.87 for holes, against 0.92. Without silica, both were about twice as far off as predicting no change. Against internal photoemission, the conduction edges of insulators other than silica lay 0.5 eV too low on silicon, on average, and 0.5 eV too high on germanium. Barriers for holes were 0.7 eV too high on average, and Al₂O₃'s and HfO₂'s on silicon 0.9 to 2.3 eV too high. Nine of the alloy channels weren't compared, SiGe among them. The channel's gap, which the barrier for electrons subtracts, is unchecked, as are the density, the permittivity and the bonds.", "properties": {}}, "caveats": ["By our own rule, a cell is partly crystallised if its cations' strongest Bragg peak is over half a perfect crystal's. Glassy ones have 0.15 to 0.4 of it, and some lie between.", "The hybrid's gaps of these glasses can miss those of real films by about 2 eV either way. Silica's is 9.9 eV against a measured 8.9 (Afanas'ev and Stesmans, 2000)."], "quench_ps": 13.8, "partly_crystallised": false, "density_g_cm3": 6.832, "optical_permittivity_zz": 4.308, "gap_ev": {"r2scan": 3.257, "hse06": 4.116, "dielectric_dependent_pbe0": 4.726, "dielectric_dependent_pbe0_with_vibrations": 4.425}, "cations": {"Sr": {"anions_around": 7.0, "median_bond_angstrom": 2.653}, "Ta": {"anions_around": 5.222, "median_bond_angstrom": 1.959}}, "largest_force_left_ev_angstrom": 0.022, "structure_from_learned_potential": {"lattice_angstrom": [[11.469, 0.0, 0.0], [0.0, 11.469, 0.0], [0.0, 0.0, 11.469]], "sites_fractional": [["O", 0.0018, 0.864, 0.4868], ["O", 0.5318, 0.3369, 0.3401], ["O", 0.605, 0.5849, 0.3235], ["Ta", 0.8139, 0.1616, 0.7029], ["O", 0.5554, 0.1564, 0.8933], ["Ta", 0.0155, 0.7122, 0.7792], ["Ta", 0.6922, 0.3989, 0.719], ["Ta", 0.5268, 0.2159, 0.2227], ["O", 0.829, 0.5932, 0.4548], ["O", 0.6421, 0.4511, 0.562], ["O", 0.284, 0.3473, 0.6116], ["N", 0.6244, 0.8288, 0.2328], ["Ta", 0.8814, 0.5183, 0.3158], ["Ta", 0.9476, 0.9323, 0.1447], ["Ta", 0.2367, 0.2885, 0.0384], ["O", 0.2886, 0.3016, 0.8865], ["O", 0.8137, 0.8181, 0.3693], ["O", 0.0012, 0.4223, 0.2251], ["N", 0.9916, 0.6856, 0.6258], ["Ta", 0.7148, 0.9485, 0.317], ["Ta", 0.0458, 0.154, 0.4997], ["O", 0.6927, 0.6691, 0.0155], ["O", 0.712, 0.0409, 0.7392], ["O", 0.8758, 0.6948, 0.883], ["O", 0.5707, 0.3842, 0.8271], ["O", 0.485, 0.6465, 0.1422], ["O", 0.5026, 0.9941, 0.6553], ["Ta", 0.3594, 0.5721, 0.0715], ["O", 0.2047, 0.2335, 0.41], ["O", 0.3153, 0.8626, 0.1323], ["Ta", 0.1899, 0.7852, 0.0911], ["O", 0.7131, 0.5656, 0.754], ["O", 0.6739, 0.979, 0.4753], ["O", 0.8816, 0.4683, 0.9952], ["O", 0.2731, 0.6681, 0.9778], ["Ta", 0.9958, 0.3896, 0.8509], ["O", 0.5285, 0.7885, 0.5174], ["N", 0.0811, 0.8454, 0.2233], ["O", 0.3963, 0.1927, 0.7165], ["O", 0.5, 0.6337, 0.8622], ["O", 0.1338, 0.5319, 0.5553], ["Ta", 0.1275, 0.5333, 0.2362], ["O", 0.1789, 0.0955, 0.855], ["N", 0.098, 0.321, 0.747], ["O", 0.3929, 0.1511, 0.3031], ["Ta", 0.6156, 0.8817, 0.6047], ["Ta", 0.2233, 0.2111, 0.7294], ["Ta", 0.2008, 0.6776, 0.5934], ["N", 0.8403, 0.334, 0.7722], ["O", 0.2218, 0.4566, 0.3499], ["O", 0.0345, 0.6114, 0.342], ["Sr", 0.3761, 0.4867, 0.7693], ["Ta", 0.2347, 0.1176, 0.2986], ["O", 0.3433, 0.6176, 0.6097], ["Ta", 0.547, 0.1335, 0.7298], ["O", 0.9711, 0.0542, 0.0306], ["Ta", 0.8785, 0.7481, 0.5066], ["Ta", 0.0421, 0.0117, 0.8822], ["O", 0.8927, 0.1268, 0.5633], ["N", 0.1524, 0.1133, 0.613], ["Ta", 0.1194, 0.8931, 0.3778], ["O", 0.24, 0.442, 0.1102], ["Ta", 0.1786, 0.3875, 0.4968], ["Ta", 0.6412, 0.4433, 0.3991], ["O", 0.257, 0.6446, 0.2035], ["Sr", 0.8678, 0.2665, 0.1257], ["Ta", 0.647, 0.6802, 0.8499], ["Ta", 0.8892, 0.6255, 0.0362], ["N", 0.8463, 0.0177, 0.2392], ["N", 0.7795, 0.3857, 0.3351], ["N", 0.4044, 0.2404, 0.0893], ["O", 0.1073, 0.8806, 0.9869], ["Ta", 0.6479, 0.6785, 0.1838], ["O", 0.2762, 0.9616, 0.3464], ["N", 0.6336, 0.2883, 0.0993], ["Ta", 0.5237, 0.2972, 0.9809], ["N", 0.0731, 0.0586, 0.3624], ["N", 0.6578, 0.2384, 0.6555], ["O", 0.932, 0.115, 0.8146], ["O", 0.0256, 0.3231, 0.4946], ["Sr", 0.4123, 0.7928, 0.3341], ["O", 0.6246, 0.8167, 0.7682], ["O", 0.1832, 0.7278, 0.751], ["O", 0.2207, 0.7766, 0.461], ["O", 0.6141, 0.0846, 0.2565], ["O", 0.7732, 0.807, 0.6072], ["O", 0.0498, 0.6294, 0.0941], ["O", 0.4364, 0.4544, 0.9929], ["O", 0.0032, 0.8852, 0.7873], ["O", 0.0689, 0.3122, 0.988], ["O", 0.8719, 0.8079, 0.0832], ["N", 0.8106, 0.6062, 0.1959], ["O", 0.1852, 0.1658, 0.1476], ["O", 0.0427, 0.5456, 0.833]]}, "structure_after_r2scan": {"lattice_angstrom": [[11.432, 0.017, -0.376], [0.017, 11.296, -0.177], [-0.376, -0.177, 11.583]], "sites_fractional": [["O", 0.0121, 0.909, 0.497], ["O", 0.5263, 0.3561, 0.3226], ["O", 0.6148, 0.6062, 0.3203], ["Ta", 0.8034, 0.1564, 0.7052], ["O", 0.5552, 0.1538, 0.8872], ["Ta", 0.0411, 0.7036, 0.7802], ["Ta", 0.6717, 0.3942, 0.7149], ["Ta", 0.5282, 0.2277, 0.2107], ["O", 0.8449, 0.6257, 0.4492], ["O", 0.645, 0.4564, 0.5564], ["O", 0.2512, 0.3397, 0.6481], ["N", 0.6294, 0.8457, 0.2187], ["Ta", 0.8876, 0.535, 0.3163], ["Ta", 0.9592, 0.9427, 0.153], ["Ta", 0.2257, 0.2707, 0.0324], ["O", 0.2829, 0.3105, 0.8878], ["O", 0.8223, 0.8412, 0.3683], ["O", 0.989, 0.4233, 0.2213], ["N", 0.0043, 0.7006, 0.6223], ["Ta", 0.717, 0.9664, 0.3099], ["Ta", 0.0378, 0.1167, 0.5212], ["O", 0.6932, 0.6835, 0.0064], ["O", 0.6971, 0.0359, 0.7299], ["O", 0.9092, 0.7098, 0.8823], ["O", 0.548, 0.3831, 0.8134], ["O", 0.4877, 0.649, 0.1372], ["O", 0.4907, 0.989, 0.6357], ["Ta", 0.3519, 0.5694, 0.0756], ["O", 0.2843, 0.2456, 0.4251], ["O", 0.3212, 0.8618, 0.1504], ["Ta", 0.1904, 0.7854, 0.1105], ["O", 0.7033, 0.563, 0.7629], ["O", 0.654, 0.9756, 0.4578], ["O", 0.877, 0.4873, 0.9783], ["O", 0.2626, 0.6702, 0.9851], ["Ta", 0.979, 0.3849, 0.8552], ["O", 0.5371, 0.7694, 0.52], ["N", 0.0904, 0.8493, 0.2398], ["O", 0.3794, 0.1775, 0.7214], ["O", 0.4835, 0.6481, 0.8442], ["O", 0.0772, 0.5011, 0.5184], ["Ta", 0.1269, 0.5199, 0.2282], ["O", 0.176, 0.1161, 0.9031], ["N", 0.0606, 0.2903, 0.7547], ["O", 0.4216, 0.1188, 0.2744], ["Ta", 0.6151, 0.8849, 0.5988], ["Ta", 0.2067, 0.2081, 0.7444], ["Ta", 0.1664, 0.6393, 0.5667], ["N", 0.8189, 0.3259, 0.7787], ["O", 0.2164, 0.4439, 0.3406], ["O", 0.0463, 0.6184, 0.3295], ["Sr", 0.3459, 0.4984, 0.7751], ["Ta", 0.2643, 0.1234, 0.3169], ["O", 0.294, 0.5317, 0.5541], ["Ta", 0.5336, 0.1296, 0.7233], ["O", 0.9678, 0.0624, 0.0365], ["Ta", 0.889, 0.7836, 0.5071], ["Ta", 0.0459, 0.0126, 0.8981], ["O", 0.8757, 0.1255, 0.5674], ["N", 0.147, 0.083, 0.6402], ["Ta", 0.1414, 0.9012, 0.3917], ["O", 0.2385, 0.4345, 0.1043], ["Ta", 0.1978, 0.3805, 0.4974], ["Ta", 0.6418, 0.4605, 0.3944], ["O", 0.2607, 0.6403, 0.2097], ["Sr", 0.8396, 0.2443, 0.1696], ["Ta", 0.6331, 0.6848, 0.8437], ["Ta", 0.8916, 0.6412, 0.0319], ["N", 0.8636, 0.0286, 0.2497], ["N", 0.7812, 0.4028, 0.3411], ["N", 0.4018, 0.2385, 0.0781], ["O", 0.1024, 0.8904, 0.0156], ["Ta", 0.6521, 0.6888, 0.1741], ["O", 0.298, 0.9591, 0.373], ["N", 0.6249, 0.3009, 0.0898], ["Ta", 0.5105, 0.2986, 0.9693], ["N", 0.1069, 0.0719, 0.3748], ["N", 0.6396, 0.2334, 0.6475], ["O", 0.9219, 0.0846, 0.8112], ["O", 0.0619, 0.2779, 0.4893], ["Sr", 0.4311, 0.7894, 0.3324], ["O", 0.6289, 0.8176, 0.7559], ["O", 0.2029, 0.6664, 0.7295], ["O", 0.2118, 0.7626, 0.4717], ["O", 0.651, 0.1193, 0.2484], ["O", 0.7869, 0.8391, 0.6063], ["O", 0.0518, 0.6346, 0.0924], ["O", 0.4329, 0.4632, 0.9863], ["O", 0.063, 0.8749, 0.8021], ["O", 0.0607, 0.3159, 0.9908], ["O", 0.8733, 0.8218, 0.0869], ["N", 0.8148, 0.6175, 0.1916], ["O", 0.1994, 0.1761, 0.1697], ["O", 0.0427, 0.532, 0.8188]]}, "run_times": ["r²SCAN and HSE06 on the channel's crystal in our DFT code (8 atoms): 28 s on 16 vCPUs (AMD EPYC).", "melt, quench and vibrations of the glass with PET-MAD, 6 runs (94 atoms): 1,046 to 1,447 s each on 4 vCPUs (Intel Xeon).", "r²SCAN relaxation of the glass in our DFT code, 6 runs (94 atoms): 222 to 1,419 s each on 16 vCPUs (Intel Xeon).", "levels of the glass in our DFT code, once with HSE06 and twice with dielectric-dependent PBE0, 6 runs (94 atoms): 174 to 689 s each on 16 vCPUs (AMD EPYC, Intel Xeon).", "melt and quench of the insulator on the channel with PET-MAD, 10 runs (234 atoms): 717 to 6,913 s each on 16 vCPUs (AMD EPYC, Intel Xeon).", "r²SCAN relaxation of the stack in our DFT code, 10 runs (234 atoms): 227 to 833 s each on 16 vCPUs (AMD EPYC, Intel Xeon)."]}